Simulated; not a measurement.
{"formula": "Y6Fe2Sb", "space_group": "Immm", "property": "electric field gradients and quadrupole couplings", "method": {"name": "r²SCAN", "program": "dft", "known_error": "In our tests on 74 crystals, none a known magnet or with a U, 83 quadrupole couplings lay typically 10% from the measured ones, but small ones can be far off, and in four salts with nearly degenerate d orbitals Fe's Mössbauer splittings were mostly 1.6 to 3 times too large."}, "notes": ["The gradients are for atoms at rest. Vzz is the tensor's principal value of largest size. A coupling is the size of eQVzz/h, for the isotope's tabulated quadrupole moment Q (Stone, IAEA, INDC(NDS)-0833, 2021). A site's number counts its element's sites in the structure's order.", "Spin–orbit coupling is left out, which can move the gradients at and beside Sb. In our tests it moved some heavy elements' by next to nothing, and Bi's in Bi₂Se₃ by over half.", "The gradients are those of the magnetic state, whose order, uneven filling of the orbitals or slight distortion can give a site a gradient or an asymmetry that the structure's symmetry forbids. Where it makes a site's atoms differ, the largest is given. An NQR line leaves out the hyperfine field of that order, which would split it.", "The remaining notes are on the crystal's structure and ground state.", "r²SCAN puts the magnetic metals Cr, Fe and Co too low in energy beside many of their compounds, so one that has been made can seem unstable, most of all where that element is among its competing phases.", "r²SCAN can give a metal moments that are too large, or that the real one lacks, and can choose the wrong order."], "caution": "Some of these results are doubtful; see the notes after them.", "structure": {"cell": {"a": 9.74, "b": 9.651, "c": 10.147}, "sites": [["Y", "8l", 0, 0.1998, 0.1848], ["Y", "8m", 0.2875, 0, 0.2304], ["Y", "8n", 0.3156, 0.2832, 0], ["Fe", "4e", 0.1149, 0, 0], ["Fe", "4i", 0, 0, 0.3919], ["Sb", "2b", 0, 0.5, 0.5], ["Sb", "2d", 0.5, 0, 0.5]], "relaxed_in": "r²SCAN", "starting_structure": "a calculated one from the Alexandria database"}, "values": {"sites": {"Y1": {"Vzz_1e21_V_per_m2": -3.46, "asymmetry": 0.42}, "Y2": {"Vzz_1e21_V_per_m2": -3.27, "asymmetry": 0.24}, "Y3": {"Vzz_1e21_V_per_m2": -9.15, "asymmetry": 0.96}, "Fe1": {"Vzz_1e21_V_per_m2": -2.87, "asymmetry": 0.9}, "Fe2": {"Vzz_1e21_V_per_m2": -1.97, "asymmetry": 0.87}, "Sb1": {"Vzz_1e21_V_per_m2": -6.25, "asymmetry": 0.37, "Vzz_axis": "along a", "isotope": "121Sb", "quadrupole_coupling_size_MHz": 82.0, "highest_NQR_line_MHz": 24.0}, "Sb2": {"Vzz_1e21_V_per_m2": 4.92, "asymmetry": 0.12, "Vzz_axis": "along a", "isotope": "121Sb", "quadrupole_coupling_size_MHz": 64.6, "highest_NQR_line_MHz": 19.3}}}, "ground_state": {"method": "r²SCAN", "program": "dft", "energy_above_hull_meV_per_atom": 100, "magnetic_order": "ferromagnetic"}, "notes_on_the_results": {"notes": ["By Löwdin's projections, Sb1's p orbital along the axis of Vzz holds 1.31 electrons, and the two across it 1.28 each on average; Sb2's p orbital along the axis of Vzz holds 1.29 electrons, and the two across it 1.33 each on average. These counts move charge from anions to cations, so they compare only between sites with like neighbours, and to about 0.03 electron. In our tests an imbalance of under 0.2 electron followed the gradient poorly.", "At Y1, Y2, Y3, Fe1 and Fe2, a coarser mesh of k-points may change the gradient by up to a quarter, or by 0.04 × 10²¹ V/m² where it is small.", "Where the asymmetry is near 1, Vzz's sign and axis say little."]}, "run_times": {"this_property": ["r²SCAN single point with electric field gradients, 2 runs (18 atoms, spin-polarised): 2.1 min (192 k-points) and 2.7 min (500 k-points) on 16 vCPUs.", "r²SCAN single point (18 atoms, 192 k-points, spin-polarised): 3.7 min on 16 vCPUs (Intel Xeon).", "Together these used 2.3 vCPU-hours."]}}